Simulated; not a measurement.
{"formula": "Ca3Ag2Sn3", "space_group": "Cmcm", "property": "Bader charges", "method": {"name": "r²SCAN, with Bader's analysis of the density", "program": "our DFT code", "known_error": "In our tests on over 100 crystals, our DFT code's and VASP's mean charges of an element differed by 0.01 e in the median, and by about 0.3 e at most, in perchlorates, where our DFT code's match a calculation with all the electrons."}, "notes": ["Sites are numbered by element in the order of the structure's list, and are given only where an element's atoms differ by 0.05 e or more.", "A Bader charge is not an oxidation state: in a salt it's usually smaller, and in an alloy it also counts how the atoms share the space.", "Our own script averages the atoms' charges, and gives any maximum of the density on a bond between two like atoms of a non-metal or metalloid to those atoms.", "Electrons between the atoms, as in an electride, count as an atom's unless the density has a maximum there.", "The values leave out spin–orbit coupling."], "structure": {"cell": {"a": 4.716, "b": 11.3, "c": 15.71}, "sites": [["Ca", "4c", 0, 0.1401, 0.25], ["Ca", "8f", 0, 0.411, 0.1102], ["Ag", "8f", 0, 0.2919, 0.6019], ["Sn", "4c", 0, 0.8484, 0.25], ["Sn", "8f", 0, 0.1152, 0.0396]], "relaxed_in": "r²SCAN", "starting_structure": "a calculated one from the Alexandria database"}, "values": {"mean_charges_e": {"Ca": 1.39, "Ag": -0.77, "Sn": -0.87}, "charges_of_unlike_sites_e": {"Sn1": -1.41, "Sn2": -0.61}, "mean_basin_volumes_Å3": {"Ca": 15.5, "Ag": 27.5, "Sn": 35.9}}, "ground_state": {"method": "r²SCAN", "program": "our DFT code", "energy_above_hull_meV_per_atom": 29, "magnetic_order": "none"}, "run_times": {"this_property": ["Our DFT code, r²SCAN single point with Bader charges (16 atoms, 288 k-points): 31 s on 16 vCPUs (AMD EPYC)."]}}